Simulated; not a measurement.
{"material": "amorphous SiO₂/largely crystalline HfO₂ with an oxide layer of 50% B and 50% Y", "family": "dipole layers between amorphous silica and largely crystalline hafnia", "design": {"dopant": "B", "codopant": "Y", "share": 50}, "added_cations_1e14_per_cm2": {"B": 3.63, "Y": 3.63}, "method": "Learned potentials made this structure. NEP89 quenched the two films, and PET-MAD relaxed them, and then, with every mass set to 25 u, melted the middle of the stack at 5000 K, held it at 3200 K for 4.5 ps, cooled it to 1400 K in 9 ps and then to 100 K, and relaxed it. r²SCAN at 500 eV (PAW, Γ point, dipole correction) then relaxed it for up to 12 steps, towards 0.12 eV/Å. Atoms tagged 0 stayed where the potentials put them, and those tagged 2 moved as one body. The undoped stacks' and crystalline oxides' values were calculated beforehand in the DFT code, with the same PAW files. A threshold shift is the vacuum step of a blank, which is the same stack with a layer of HfO₂, less this stack's.", "check_against_measurements": "This method missed its check: for six elements, differences between mean shifts were 0.32 V off, where 0.25 was allowed and predicting no change gives 0.44. That supports a large change's direction, and not its size. The other quantities are unchecked. No measured shift was compared for B. Measured with Y alone, in other stacks: −0.14 V for 0.1 nm of its oxide, and −0.22 V for 0.7 nm (Zheng et al., IEEE Transactions on Electron Devices, 2022).", "limits": "There is no silicon channel, gate metal or fixed charge, and the layer was put at the interface by hand. The potentials have no explicit long-range electrostatics. PET-MAD's energies favour large dipoles more than r²SCAN's do, so it probably exaggerates differences between layers. The slab's free faces can set its gap. The melt's height is fixed by an assumed volume for each oxide, which the added thickness mostly repeats.", "note": "This is one small glass. Its step scatters from glass to glass by 0.6 to 1.2 V, depending on the layer, so only the mean of many is a prediction. A state's shares are as the DFT code divides it among the atoms, and another division would give other shares.", "zero_of_the_shifts": "The blank only adds HfO₂ to HfO₂, which should shift nothing, yet its vacuum step lies 0.26 ± 0.05 V from that of the stack with no layer, for an unknown cause. So the zero of these shifts is unsure by about that much, and those from the blank were mostly more negative than the measured ones. This layer's mean shift is negative from the blank and positive from the stack with no layer, so the calculation doesn't show which way it moves a threshold.", "threshold_shift_of_all_cells_V": {"mean": -0.194, "standard_error": 0.08, "cells": 128, "mean_from_the_stack_with_no_layer": 0.071}, "r2SCAN": {"vacuum_step_hafnia_less_silica_eV": -0.896, "slab_gap_eV": 4.542, "highest_filled_state_shares": {"O": 0.96, "Si": 0.0, "Hf": 0.04, "B": 0.0, "Y": 0.0}, "lowest_empty_state_shares": {"O": 0.4, "Si": 0.0, "Hf": 0.6, "B": 0.0, "Y": 0.0}, "threshold_shift_V": -0.527, "largest_force_left_eV_per_angstrom": 0.077, "dopants": {"B": {"effective_coordination_number": 2.9, "oxygen_bond_angstrom": 1.373, "share_of_its_oxygens_on_Si": 0.09, "share_of_its_oxygens_on_Hf": 0.64}, "Y": {"effective_coordination_number": 4.97, "oxygen_bond_angstrom": 2.254, "share_of_its_oxygens_on_Si": 0.47, "share_of_its_oxygens_on_Hf": 0.41}}, "Si_O_Si_bridges": 44, "oxygens_on_one_Si": 8, "O_O_bonds": 0}, "structure_from_the_learned_potentials": {"cell_angstrom": [10.5, 10.5, 29.0], "elements": "O O Si O O O O O O Si Si O Si Si Si O O O Si O O O Si O O O Si Si O O Si O O O Si O Si O O Si O O O O O Si O Si O Si Si O O Si Si Si O O O O O Si O O O O Si Si O O O O Hf Hf O Hf O O Hf O Hf O O Hf Hf O Hf O Hf O O O O O O Hf O O O O O Hf O Hf O O Hf Hf O O Hf O O O O O O O O O Hf O O O O Hf O O Hf Hf Hf O O Hf O Hf Hf O O O O O Hf O B O Y Y O O O O B O B Y O O O O Y O B O", "tags": "10000100011111010100010000011110100100011101110110011100100100010010101011121212111122212122221111112211112121212221212212112212111122222222112211111111111111111111", "positions_angstrom": [[5.241, 4.423, 10.32], [2.27, 1.735, 8.509], [4.449, 5.534, 6.311], [8.019, 7.15, 5.318], [8.524, 3.012, 6.543], [9.425, 2.919, 11.316], [5.318, 6.712, 5.57], [0.569, 9.319, 8.759], [6.514, 10.289, 7.809], [2.787, 0.757, 9.706], [2.754, 7.27, 11.94], [5.823, 8.739, 9.885], [3.491, 2.325, 14.602], [4.721, 1.27, 11.982], [6.81, 8.898, 8.626], [0.722, 10.364, 13.53], [5.598, 1.404, 5.946], [8.332, 9.032, 9.235], [6.651, 0.181, 6.211], [6.735, 7.722, 7.516], [9.37, 0.597, 7.962], [5.812, 2.543, 12.113], [8.494, 4.187, 7.656], [1.124, 5.967, 8.434], [9.398, 8.479, 7.009], [2.342, 7.92, 7.287], [1.857, 1.486, 6.921], [10.114, 3.822, 10.215], [8.483, 7.813, 17.065], [2.35, 6.375, 10.656], [0.986, 9.922, 11.907], [7.057, 4.287, 8.356], [4.595, 4.878, 12.986], [2.818, 5.676, 6.217], [5.484, 4.293, 8.701], [2.516, 6.327, 13.235], [4.62, 2.615, 6.444], [8.17, 0.663, 5.774], [8.886, 5.684, 7.239], [5.596, 8.741, 11.505], [3.642, 1.485, 13.186], [4.216, 7.906, 11.784], [1.88, 10.378, 6.689], [5.419, 10.309, 12.032], [1.28, 3.878, 10.119], [1.192, 5.518, 9.966], [4.791, 5.529, 7.906], [3.393, 5.243, 14.102], [6.779, 8.003, 12.263], [1.972, 9.331, 7.922], [1.638, 6.504, 6.968], [9.858, 9.778, 11.693], [2.723, 3.751, 14.343], [5.616, 4.226, 11.901], [9.27, 1.555, 6.639], [6.573, 7.714, 5.896], [1.717, 8.507, 11.993], [0.367, 1.914, 6.362], [4.869, 4.063, 5.711], [7.388, 6.6, 15.329], [4.868, 2.918, 8.045], [9.285, 6.987, 6.357], [3.149, 9.836, 8.914], [7.089, 4.756, 12.304], [9.59, 3.572, 8.684], [6.321, 9.27, 5.424], [9.526, 10.052, 13.29], [9.541, 9.507, 8.265], [4.024, 1.404, 10.518], [3.066, 2.214, 6.124], [10.123, 5.496, 10.561], [0.346, 6.641, 5.966], [4.902, 4.424, 19.588], [8.524, 4.122, 19.555], [10.114, 0.621, 16.237], [3.203, 0.621, 22.144], [5.871, 9.457, 15.574], [8.452, 9.712, 21.666], [1.427, 9.551, 19.506], [6.701, 7.307, 23.679], [3.232, 1.615, 18.128], [7.991, 10.482, 17.919], [10.312, 5.652, 19.922], [6.702, 1.572, 18.376], [10.202, 5.868, 22.156], [3.198, 4.494, 23.629], [8.456, 3.204, 23.252], [10.162, 8.323, 19.3], [4.954, 8.455, 23.25], [10.338, 3.168, 19.476], [1.454, 6.984, 21.863], [4.951, 1.739, 21.859], [4.953, 6.986, 21.861], [3.2, 9.745, 23.612], [3.132, 8.336, 19.134], [8.509, 9.588, 19.586], [8.421, 2.645, 18.085], [9.679, 6.092, 15.95], [4.931, 0.321, 18.141], [10.189, 0.256, 20.003], [10.201, 7.306, 23.678], [3.203, 5.868, 22.156], [3.53, 8.821, 16.041], [1.594, 4.29, 19.474], [6.747, 0.37, 20.073], [1.691, 2.941, 17.805], [6.702, 5.871, 22.153], [4.857, 9.403, 19.502], [10.206, 2.054, 23.672], [4.94, 5.734, 18.037], [8.453, 8.458, 23.25], [5.178, 8.149, 17.48], [8.458, 4.463, 21.673], [1.457, 1.738, 21.854], [1.448, 9.71, 21.665], [6.583, 3.165, 19.664], [6.705, 9.75, 23.622], [6.766, 1.66, 16.198], [4.958, 9.711, 21.666], [10.207, 4.496, 23.63], [10.313, 2.222, 17.446], [3.203, 2.051, 23.679], [6.643, 5.688, 20.027], [1.629, 5.721, 17.985], [4.948, 4.46, 21.673], [4.952, 3.204, 23.254], [8.409, 5.588, 18.174], [6.703, 4.497, 23.624], [3.17, 7.058, 17.247], [6.686, 6.767, 18.275], [10.332, 6.718, 18.077], [3.413, 3.026, 19.566], [8.451, 6.987, 21.861], [10.204, 0.619, 22.146], [6.702, 2.057, 23.675], [1.453, 8.454, 23.25], [6.702, 0.621, 22.147], [3.205, 7.304, 23.682], [10.202, 9.748, 23.621], [8.454, 1.738, 21.859], [1.24, 8.045, 17.109], [3.168, 0.306, 19.999], [1.455, 3.203, 23.252], [1.453, 4.459, 21.67], [9.629, 4.737, 15.397], [1.663, 0.268, 17.939], [7.909, 10.159, 15.756], [8.009, 6.66, 13.268], [6.753, 8.329, 19.526], [9.044, 8.769, 14.141], [5.039, 2.734, 14.98], [9.107, 4.623, 14.147], [8.466, 6.855, 16.066], [3.216, 5.522, 20.116], [4.908, 8.908, 16.281], [1.498, 9.973, 15.864], [10.067, 3.727, 16.159], [1.684, 0.445, 10.892], [3.581, 5.97, 15.538], [5.039, 2.711, 17.393], [8.229, 2.91, 13.014], [8.57, 0.788, 13.685], [5.618, 2.378, 16.156], [2.885, 1.387, 15.785]]}, "structure_after_r2SCAN": {"cell_angstrom": [10.5, 10.5, 29.0], "elements": "O O Si O O O O O O Si Si O Si Si Si O O O Si O O O Si O O O Si Si O O Si O O O Si O Si O O Si O O O O O Si O Si O Si Si O O Si Si Si O O O O O Si O O O O Si Si O O O O Hf Hf O Hf O O Hf O Hf O O Hf Hf O Hf O Hf O O O O O O Hf O O O O O Hf O Hf O O Hf Hf O O Hf O O O O O O O O O Hf O O O O Hf O O Hf Hf Hf O O Hf O Hf Hf O O O O O Hf O B O Y Y O O O O B O B Y O O O O Y O B O", "tags": "10000100011111010100010000011110100100011101110110011100100100010010101011121212111122212122221111112211112121212221212212112212111122222222112211111111111111111111", "positions_angstrom": [[5.256, 4.411, 10.288], [2.27, 1.735, 8.509], [4.449, 5.534, 6.311], [8.019, 7.15, 5.318], [8.524, 3.012, 6.543], [9.511, 2.846, 11.273], [5.318, 6.712, 5.57], [0.569, 9.319, 8.759], [6.514, 10.289, 7.809], [2.884, 0.776, 9.652], [2.849, 7.185, 11.796], [5.79, 8.686, 9.834], [3.609, 2.311, 14.34], [4.868, 1.22, 11.821], [6.81, 8.898, 8.626], [0.835, 10.185, 13.28], [5.598, 1.404, 5.946], [8.328, 9.03, 9.232], [6.651, 0.181, 6.211], [6.735, 7.722, 7.516], [9.37, 0.597, 7.962], [5.941, 2.489, 11.983], [8.494, 4.187, 7.656], [1.124, 5.967, 8.434], [9.398, 8.479, 7.009], [2.342, 7.92, 7.287], [1.857, 1.486, 6.921], [10.185, 3.779, 10.194], [8.871, 7.828, 16.719], [2.569, 6.198, 10.544], [1.104, 9.823, 11.659], [7.057, 4.287, 8.356], [4.649, 4.849, 12.817], [2.818, 5.676, 6.217], [5.484, 4.293, 8.701], [2.517, 6.284, 13.101], [4.62, 2.615, 6.444], [8.17, 0.663, 5.774], [8.886, 5.684, 7.239], [5.665, 8.683, 11.46], [3.731, 1.46, 12.948], [4.288, 7.879, 11.807], [1.88, 10.378, 6.689], [5.552, 10.264, 11.94], [1.344, 3.798, 10.027], [1.302, 5.438, 9.932], [4.791, 5.529, 7.906], [3.442, 5.179, 13.901], [6.883, 7.913, 12.117], [1.972, 9.331, 7.922], [1.638, 6.504, 6.968], [9.986, 9.73, 11.392], [2.76, 3.689, 14.104], [5.71, 4.166, 11.822], [9.27, 1.555, 6.639], [6.573, 7.714, 5.896], [1.774, 8.381, 11.626], [0.367, 1.914, 6.362], [4.869, 4.063, 5.711], [7.64, 6.528, 15.178], [4.868, 2.918, 8.045], [9.285, 6.987, 6.357], [3.149, 9.836, 8.914], [7.18, 4.685, 12.216], [9.59, 3.572, 8.684], [6.321, 9.27, 5.424], [9.648, 9.94, 12.984], [9.541, 9.507, 8.265], [4.205, 1.363, 10.35], [3.066, 2.214, 6.124], [10.258, 5.443, 10.598], [0.346, 6.641, 5.966], [5.212, 4.296, 19.075], [8.82, 4.028, 19.066], [10.357, 0.575, 15.794], [3.506, 0.486, 21.635], [6.024, 9.408, 15.078], [8.756, 9.578, 21.156], [1.689, 9.4, 18.975], [7.004, 7.173, 23.17], [3.5, 1.52, 17.76], [8.253, 10.431, 17.453], [10.588, 5.513, 19.457], [7.002, 1.519, 17.931], [10.505, 5.734, 21.646], [3.502, 4.36, 23.12], [8.759, 3.069, 22.743], [10.406, 8.174, 19.028], [5.257, 8.321, 22.74], [10.639, 3.057, 19.015], [1.757, 6.85, 21.354], [5.254, 1.604, 21.35], [5.256, 6.852, 21.352], [3.503, 9.61, 23.103], [3.498, 8.241, 18.756], [8.806, 9.473, 19.098], [8.72, 2.57, 17.599], [10.021, 6.105, 15.556], [5.23, 0.288, 17.643], [10.466, 0.154, 19.479], [10.504, 7.172, 23.169], [3.506, 5.733, 21.646], [3.737, 8.703, 15.686], [1.898, 4.197, 18.997], [7.012, 0.251, 19.571], [2.02, 2.919, 17.354], [7.005, 5.736, 21.643], [5.214, 9.345, 19.013], [10.509, 1.919, 23.163], [5.225, 5.689, 17.572], [8.756, 8.324, 22.741], [5.495, 8.122, 17.037], [8.761, 4.328, 21.163], [1.76, 1.604, 21.344], [1.751, 9.575, 21.156], [6.911, 3.05, 19.25], [7.008, 9.616, 23.112], [6.978, 1.712, 15.71], [5.261, 9.576, 21.157], [10.51, 4.362, 23.121], [10.646, 2.124, 17.047], [3.506, 1.916, 23.17], [6.944, 5.561, 19.5], [1.89, 5.696, 17.548], [5.251, 4.326, 21.164], [5.255, 3.069, 22.745], [8.717, 5.516, 17.694], [7.006, 4.362, 23.114], [3.482, 6.978, 16.991], [6.982, 6.681, 17.764], [10.605, 6.658, 17.725], [3.687, 2.927, 19.179], [8.754, 6.852, 21.352], [10.508, 0.484, 21.636], [7.006, 1.922, 23.166], [1.756, 8.319, 22.741], [7.006, 0.487, 21.638], [3.508, 7.17, 23.172], [10.505, 9.614, 23.111], [8.757, 1.603, 21.35], [1.505, 8.16, 17.015], [3.466, 0.199, 19.486], [1.758, 3.068, 22.742], [1.756, 4.324, 21.161], [9.925, 4.719, 15.07], [1.835, 0.306, 17.543], [8.05, 10.077, 15.361], [8.176, 6.571, 13.04], [7.068, 8.216, 19.04], [9.166, 8.645, 13.807], [5.138, 2.805, 14.682], [9.301, 4.598, 13.868], [8.808, 6.83, 15.766], [3.535, 5.434, 19.58], [5.116, 8.834, 15.84], [1.723, 9.922, 15.518], [10.394, 3.717, 15.81], [1.83, 0.491, 10.862], [3.766, 5.88, 15.294], [5.341, 2.746, 17.068], [8.323, 2.832, 12.97], [8.695, 0.668, 13.38], [5.828, 2.429, 15.79], [3.114, 1.298, 15.494]]}, "run_times": ["melt and quench of 2 cells with the learned potential PET-MAD, 64 runs (164 atoms): 2,114 to 5,485 s each on 4 vCPUs (AMD EPYC, Intel Xeon).", "r²SCAN relaxation, 128 runs (164 atoms): 118 to 1,173 s each on 16 vCPUs (AMD EPYC, Intel Xeon).", "HSE06 single point, 4 runs (164 atoms): 602 to 1,145 s each on 16 vCPUs (Intel Xeon)."]}